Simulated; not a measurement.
{"formula": "Cs4Mn3InCl12", "space_group": "Im-3m", "property": "orbital make-up of the electronic states", "method": {"name": "r²SCAN+U+rVV10 (U = 1.7 eV on Mn), with Löwdin's projections of the states", "program": "our DFT code", "known_error": "In our tests on eleven compounds of Cr to Ni, VASP's U, which acts on other orbitals than our DFT code's, gave the d states 1 to 9 points more of the valence edge, in one made the lowest empty state another band's, and moved the d states' centre up by up to 0.4 eV and the anion's p down by up to 0.6 in the five where those were compared, while another choice of orbitals often changes a share by 10 to 60% of itself."}, "notes": ["Our DFT code projects the states on free atoms' orbitals, made orthogonal by Löwdin's method, and our own script averages over energy, so counts and shares are approximate.", "A shell's centre is the mean energy of the middle 80% of its filled states, over all its element's atoms, and its marks are the means around their 10% and 90% points. Its count includes its share of the bonds, so a formally empty shell has one too.", "Energies are from the valence-band top, and states are counted down to −12 eV, or −17 for Cs 5p, In 5s, In 5p and Cl 3p. A shell may have gaps between its marks, so its centre is a mean and needn't be a level. Weight in a distant band can pull a mark far out, and the centre too.", "The U lowers the filled states of the shell that it acts on and raises the empty ones, so these figures depend on its size.", "The shares of the highest filled and the lowest empty state are means over any states that are degenerate with them. Those within 0.3 eV can differ, since a flatter band nearby can outweigh that state.", "The rest of the states lies in shells that aren't named, such as most elements' outer s, or in no orbital, as between the atoms. Most metals' empty p shells aren't projected on, so their neighbours' counts and shares take in part of that weight.", "The empty d shell of Cs isn't projected on, so the other atoms' shares take in part of that weight.", "These states are calculated without spin–orbit coupling, which would split Cs 5p and In 5p.", "The remaining notes are on the crystal's structure and ground state.", "In our tests on five chlorides and bromides, the gap in r²SCAN with a U was up to 1.5 eV too narrow.", "r²SCAN+U+rVV10 can choose the wrong magnetic order, or give one to a crystal that really has none."], "caution": "The crystal's structure or ground state is in some doubt; see the notes after the results.", "values": {"filled_shells": {"Cs 5p": {"electrons_per_atom": 6.0, "centre_eV": -8.46, "lower_mark_eV": -8.6, "upper_mark_eV": -8.1}, "Mn 3d": {"electrons_per_atom": 5.2, "centre_eV": -4.66, "lower_mark_eV": -5.9, "upper_mark_eV": -2.7}, "In 5s": {"electrons_per_atom": 1.3, "centre_eV": -4.27, "lower_mark_eV": -10.5, "upper_mark_eV": -0.2}, "In 5p": {"electrons_per_atom": 1.2, "centre_eV": null, "lower_mark_eV": null, "upper_mark_eV": -3.8}, "Cl 3p": {"electrons_per_atom": 5.7, "centre_eV": -3.97, "lower_mark_eV": -5.9, "upper_mark_eV": -2.9}}, "shares_within_0.3_eV_of_the_valence_band_top_percent": {"In 5s": 53, "Cl 3p": 31, "Mn 3d": 6, "the rest": 10}, "shares_within_0.3_eV_of_the_conduction_band_bottom_percent": {"In 5s": 48, "Cl 3p": 30, "Mn 3d": 4, "the rest": 17}, "shares_of_the_highest_filled_state_percent": {"In 5s": 56, "Cl 3p": 36, "the rest": 8}, "shares_of_the_lowest_empty_state_percent": {"In 5s": 39, "Cl 3p": 23, "Mn 3d": 11, "the rest": 27}}, "structure": {"cell": {"a": 10.322}, "sites": [["Cs", "8c", 0.25, 0.25, 0.25], ["Mn", "6b", 0, 0.5, 0.5], ["In", "2a", 0, 0, 0], ["Cl", "12d", 0.25, 0, 0.5], ["Cl", "12e", 0.2607, 0, 0]], "relaxed_in": "r²SCAN+U+rVV10 (U = 1.7 eV on Mn)", "starting_structure": "a calculated one from the Alexandria database"}, "ground_state": {"method": "r²SCAN+U+rVV10", "program": "our DFT code", "energy_above_hull_meV_per_atom": 38, "magnetic_order": "antiferromagnetic"}, "notes_on_the_results": {"notes": ["Part of In 5p lies far down, among the s bands, which pull its lower mark down to −16.5 eV, and can pull its centre too, which comes out at −9.10 eV, so neither is given as a value.", "The highest energy at which Cs 5p holds most of the states is −8.30 eV, and the next band begins 0.70 eV above that.", "The remaining notes are on the crystal's structure and ground state.", "The electrons with a U may settle in several states, and this is the lowest that a search found in this cell."]}, "run_times": {"this_property": ["Our DFT code, r²SCAN+U+rVV10 single point with density of states (40 atoms, 3×3×3 k-mesh, 6×6×6 k-mesh for the density of states, spin-polarised): 1.8 min on 16 vCPUs (Intel Xeon)."]}}